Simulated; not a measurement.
{"formula": "Ag6Au3In2", "space_group": "C2/m", "property": "Bader charges", "method": {"name": "r²SCAN, with Bader's analysis of the density", "program": "our DFT code", "known_error": "In our tests on over 100 crystals, our DFT code's and VASP's mean charges of an element differed by 0.01 e in the median, and by about 0.3 e at most, in perchlorates, where our DFT code's match a calculation with all the electrons."}, "notes": ["A Bader charge is not an oxidation state: in a salt it's usually smaller, and in an alloy it also counts how the atoms share the space.", "Our own script averages the atoms' charges, and gives any maximum of the density on a bond between two like atoms of a non-metal or metalloid to those atoms.", "Electrons between the atoms, as in an electride, count as an atom's unless the density has a maximum there.", "The values leave out spin–orbit coupling."], "structure": {"cell": {"a": 9.21, "b": 4.206, "c": 10.661, "beta": 105.88}, "sites": [["Ag", "4i", 0.274, 0, 0.9116], ["Ag", "4i", 0.3658, 0, 0.5457], ["Ag", "4i", 0.4514, 0, 0.1774], ["Au", "2a", 0, 0, 0], ["Au", "4i", 0.0923, 0, 0.6383], ["In", "4i", 0.1807, 0, 0.2723]], "relaxed_in": "r²SCAN", "starting_structure": "a calculated one from the Alexandria database"}, "values": {"mean_charges_e": {"Ag": 0.04, "Au": -0.5, "In": 0.65}, "mean_basin_volumes_Å3": {"Ag": 17.0, "Au": 20.8, "In": 17.0}}, "ground_state": {"method": "r²SCAN", "program": "our DFT code", "energy_above_hull_meV_per_atom": 21, "magnetic_order": "none"}, "run_times": {"this_property": ["Our DFT code, r²SCAN single point with Bader charges (11 atoms, 480 k-points): 50 s on 16 vCPUs (AMD EPYC)."]}}